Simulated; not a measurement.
{"formula": "CsSbP2S7", "space_group": "C2", "property": "relaxed structure and formation energy", "method": {"name": "r²SCAN+rVV10", "program": "dft"}, "notes": ["The values with spin–orbit coupling rest on a further run, with no atom moved. All the others leave it out.", "The hull is built from a list of measured and predicted phases of these elements, in the same method. Most of those were relaxed by a learned potential and then loosely by DFT, which in a few left the potential's cell as it was.", "A label such as S1 counts that element's sites, in the structure's order.", "The formation energy is relative to bcc Cs, rhombohedral Sb, black P (measured enthalpies usually start from red P or else from white P, which lies higher) and orthorhombic S₈.", "Our list of phases has no other structure of this formula, so none was compared.", "The gap in r²SCAN+rVV10 is typically 20 to 30% too narrow, by our tests."], "structure": {"cell": {"a": 8.997, "b": 10.093, "c": 6.519, "beta": 98.73}, "sites": [["Cs", "2a", 0, 0, 0], ["Sb", "2b", 0, 0.6209, 0.5], ["P", "4c", 0.1892, 0.2705, 0.5975], ["S", "2b", 0, 0.1431, 0.5], ["S", "4c", 0.1262, 0.4247, 0.7607], ["S", "4c", 0.1766, 0.6532, 0.199], ["S", "4c", 0.2138, 0.8076, 0.6558]], "relaxed_in": "r²SCAN+rVV10", "before_relaxation": {"source": "a calculated one from the Open Quantum Materials Database", "space_group": "C2", "cell": {"a": 9.085, "b": 10.288, "c": 6.848, "beta": 99.53}, "sites": [["Cs", "2a", 0, 0, 0], ["Sb", "2b", 0, 0.5895, 0.5], ["P", "4c", 0.193, 0.2392, 0.5894], ["S", "2b", 0, 0.1166, 0.5], ["S", "4c", 0.1387, 0.3946, 0.7447], ["S", "4c", 0.1756, 0.6209, 0.2154], ["S", "4c", 0.2123, 0.7709, 0.655]]}}, "values": {"formation_energy_eV_per_atom": -0.556, "energy_above_hull_meV_per_atom": 4, "cohesive_energy_eV_per_atom": 3.48, "band_gap_eV": 2.24, "gap_is_direct": false, "least_direct_gap_eV": 2.39, "density_g_per_cm3": 3.07, "volume_Å3_per_atom": 26.6, "magnetic_order": "none", "formation_energy_with_spin_orbit_eV_per_atom": -0.553, "band_gap_with_spin_orbit_eV": 2.19, "least_direct_gap_with_spin_orbit_eV": 2.31, "dimensions_of_bonding": 3, "is_polar": true, "nearest_neighbours_Å": {"P–S": 2.02, "Sb–S": 2.73, "Cs–S": 3.57}, "neighbours": {"Cs": "10 S at 3.57 to 3.98 Å [2 more S at 4.42 Å]", "Sb": "6 S (2 at 2.73, 2 at 2.74 and 2 at 2.77 Å)", "P": "4 S (2 at 2.02, 1 at 2.03 and 1 at 2.15 Å)", "S1": "2 P at 2.15 Å (107° apart) and 2 Cs at 3.57 Å", "S2 and S4": "1 P at 2.02 Å, 1 Sb at 2.74 to 2.77 Å (P–S–Sb 86 to 111°) and 1 Cs at 3.57 to 3.72 Å", "S3": "1 P at 2.03 Å, 1 Sb at 2.73 Å (P–S–Sb 87°) and 2 Cs at 3.70 and 3.98 Å"}, "shortest_distances_of_other_pairs_Å": {"Cs–P": 4.22}, "lowest_mixture_of_other_formulas": [{"formula": "SbPS4", "space_group": "P-1", "share_of_atoms": 0.545, "formation_energy_eV_per_atom": -0.318, "structure_is_from": "the Materials Project"}, {"formula": "Cs2P2S6", "space_group": "Immm", "share_of_atoms": 0.455, "formation_energy_eV_per_atom": -0.851, "structure_is_from": "the Materials Project"}], "energy_above_that_mixture_meV_per_atom": 4}, "notes_on_the_results": {"notes": ["DFT reaches this structure both by itself and after a learned potential has taken the relaxation's first steps. No distortion of lower symmetry was looked for, except any that an order of spins or orbitals brings, so the crystal may be unstable against one.", "Through its 6 S, Sb shares edges with 2 P, and corners with 2 P. Through its 4 S, P shares an edge with 1 Sb, and corners with 1 Sb and 1 P (P–S–P 107°). That count leaves out Cs.", "No moments survive from a start with parallel spins.", "The band gap is indirect, from a point near k = (0.74, 0, 0.16) to the zone-boundary point k = (0.5, 0.5, −0.5). The least direct gap lies at a point near k = (0.61, 0, 0.35). Here k is in the reciprocal axes of the conventional cell."], "on_the_method": {"known_error": "On compounds with a large volume per atom in our tests, it missed measured formation enthalpies by 0.06 eV per atom and volumes by 1.7% on average. Its competing phases and elements may have used any of our builds. Put on one zero, their energies agreed within 0.13 meV per atom in nine of ten, but about one magnetic run in fifty ended in another state."}}, "run_times": {"relaxation_and_ground_state": ["The learned potential PET-MAD, first guess at the structure, which DFT may not use (11 atoms): 12 s on 4 vCPUs (AMD EPYC).", "r²SCAN+rVV10 single point, 3 runs (11 atoms): from 16 s (24 k-points) to 23 s (36 k-points, spin-polarised) on 4 vCPUs (Intel Xeon), summing to 62 s.", "r²SCAN+rVV10 single point (11 atoms, 144 k-points): 4 s on 16 vCPUs (AMD EPYC).", "r²SCAN+rVV10 relaxation, 2 runs (11 atoms): 7 s (36 k-points, 9 steps) and 11 s (24 k-points, 7 steps) on 16 vCPUs.", "r²SCAN+rVV10 single point with band energies, 3 runs (11 atoms, 36 k-points): from 6 s (bands at 88 k-points) to 18 s (bands at 51 k-points) on 16 vCPUs, summing to 31 s.", "r²SCAN+rVV10+SOC single point with band energies (11 atoms, 24 k-points, bands at 14 k-points): 18 s on 16 vCPUs (Intel Xeon).", "Together these used 24 vCPU-minutes."]}}